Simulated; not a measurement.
{"step": "Co(tmeda)Cl* → Co(tmeda)* + Cl*", "abbreviations": {"tmeda": "tetramethylethylenediamine, C6H16N2"}, "face": "CoAl(110)", "about": "Part of a network of reactions for the thermal atomic layer deposition of CoAl on itself. The slab was cut from the crystal at rev-vdW-DF2's lattice (a = 2.839 Å), and is 6.2 Å thick, with its lowest 50% of atoms held and Al and Co outermost. It's the face that NiAl and RhAl have lowest in rev-vdW-DF2, and its surface energy is 5% above that of CoAl's own lowest, (210), at the middle of the film's range of chemical potentials. In rev-vdW-DF2's tests of this slab with Cl, CO and an adatom, a finer k-mesh than the energies' moved an energy of adsorption by up to 0.02 eV (0.8%), a wider cell (where the site was the same) by 0.006 eV (0.3%), and more held layers by 0.04 eV (1.9%), where the percentages are of those energies' mean size. The clean slab has no moment in rev-vdW-DF2, but r²SCAN+rVV10 has a magnetic state that is 41 meV an atom lower, which isn't used.", "method": "Plane-wave PAW DFT in our DFT code. rev-vdW-DF2 made the structures and vibrations, from starts that learned potentials proposed, and r²SCAN+rVV10, optB88-vdW and RPBE are single points on those structures. optB88-vdW is close kin to rev-vdW-DF2, so their agreement shows little, and RPBE has no dispersion, so it binds large fragments too weakly. A star marks what is adsorbed. Each fragment is alone in its cell on a clean face, where a film that grows is crowded and rough. Energies are electronic, with no zero-point energy unless they say so. The slab is Al56Co56, with its lowest 56 atoms held, in a cell of 1.60 nm² by 25 Å, with a dipole correction. Its k-mesh is 2×2 shifted for structures and 2×2 shifted for energies, which are extrapolated from a Gaussian smearing of 0.2 eV. Each energy had a search for lower electronic states. rev-vdW-DF2's also tested for a magnet, and the other methods have spin only where it found one. Wavenumbers are with the slab held still, so by the reduced mass the stretch of a bond to one of its atoms is too low, by up to about half where that atom is much the lighter. Reactants and products are each at their lowest found, and apart, from runs that aren't among those timed here. Atoms count as bonded within 1.22 times the sum of their covalent radii plus 0.1 Å, and hollows of different stacking aren't told apart.", "search": "The learned potential PET-MAD began 18 scans and 40 guesses with the bonds half made, and refined the lowest, which it also tried at 24 other places. Another learned potential climbed from 32 copies of the lowest tops. DFT tried 3 of the lowest paths, and a lower one may exist. Moves between sites and conformers are taken to be faster than the step. One calculator jumped between all these structures, which is the likely cause of any warning on its trajectory's energy.", "known_errors": ["Against 15 barriers of small molecules on Ru, Rh, Ir and NiAl, derived from measurements (three are those of functionals that match molecular beams, one of them RPBE), the mean absolute error was 0.41 eV (46% of the mean size) in rev-vdW-DF2, 0.50 (55%) in r²SCAN+rVV10, 0.35 (39%) in optB88-vdW and 0.16 (18%) in RPBE. On average rev-vdW-DF2 put the 7 from the gas 0.56 eV (77%) too low, the 5 splittings on the surface 0.29 eV (31%) too low and the 3 recombinations 0.28 eV (22%) too high. In rev-vdW-DF2, 29 differences between them of over 0.2 eV (0.87 on average) were 58% off, and 86% had the right sign. So rev-vdW-DF2 missed our pass mark (0.2 eV and 25%, with differences under 50% off and 85% right in sign). RPBE met it. Trends between faces are barely tested. No measured case had a halogen, a precursor or a large ligand, or was on Mo or a silicide.", "In all 26 whole reactions that were checked against tabulated enthalpies (of metal halides, carbonyls and RuO₄), all four methods put the way from the gaseous precursor to the film too far uphill, by a mean 1.6 to 1.9 eV a molecule (47% to 57% of the mean size). Their spread doesn't show this error, and how it's shared among the steps is unknown.", "A random 162 steps were searched again on PET-MAD alone, about three times as hard and from another seed. In rev-vdW-DF2 its top was over 0.1 eV lower (about 14% of a typical barrier) in 24, and that much higher in 11. Only 10 of the lower ones were converged saddles that lead to the products, and those were at most 0.5 eV lower.", "As a test of the program alone, VASP made r²SCAN+rVV10 single points on the same structures for 1099 steps of smaller fragments without spin. Its barriers differed from our DFT code's by a mean 0.004 eV (0.6% of their mean size), and by at most 0.03."], "outcome": "The top is a saddle that was converged on DFT's forces, with a negative curvature along its mode. DFT relaxations from its two sides gave the structures before and after it. Those could stop at 0.05 eV/Å, so either may be a shelf and no true minimum.", "top_above_the_reactants_eV": {"rev-vdW-DF2": 0.04, "optB88-vdW": 0.04, "RPBE": 0.0}, "reaction_energy_eV": {"rev-vdW-DF2": -0.73, "optB88-vdW": -0.66, "RPBE": -0.79, "signs": "agree"}, "rates": {"about": "By transition-state theory, at kT/h over the highest in free energy of the top and the two sides, with no tunnelling, diffusion or count of equivalent paths. Where two fragments meet, a constant is per site, and is to be multiplied by both coverages. The adsorbate's atoms vibrate harmonically on a rigid slab, with imaginary modes and those under 50 cm⁻¹ raised to that, which understates the entropy of what is loosely bound.", "°C": [200, 300, 400], "forward": {"rev-vdW-DF2_zero_point_change_to_the_top_eV": -0.01, "rev-vdW-DF2_prefactor_over_the_top_at_300_°C_per_s": "4.8e+12", "log10_rate_constant_per_s": {"rev-vdW-DF2": [12.3, 12.4, 12.5], "r²SCAN+rVV10": [11.4, 11.6, 11.8], "optB88-vdW": [12.4, 12.5, 12.5], "RPBE": [12.8, 12.8, 12.8], "range": [1.4, 1.2, 1.0], "range_without_RPBE": [1.0, 0.9, 0.7]}}, "backward": {"rev-vdW-DF2_zero_point_change_to_the_top_eV": 0.0, "rev-vdW-DF2_prefactor_over_the_top_at_300_°C_per_s": "3.4e+12", "log10_rate_constant_per_s": {"rev-vdW-DF2": [4.3, 5.7, 6.7], "r²SCAN+rVV10": [3.8, 5.3, 6.4], "optB88-vdW": [5.1, 6.4, 7.3], "RPBE": [4.1, 5.6, 6.6], "range": [1.3, 1.1, 0.9], "range_without_RPBE": [1.3, 1.1, 0.9]}}}, "in_rev-vdW-DF2": {"apart": {"Co(tmeda)Cl*": "Co to 2 Al and 1 Co; Cl to 1 Co", "Co(tmeda)*": "Co to 2 Al and 2 Co", "Cl*": "Cl to 1 Al and 2 Co"}, "along_the_path": {"before": {"eV_against_the_top_on_the_structures_mesh": -0.07, "parting_Co1–Cl26_Å": 2.54, "bonded": "Co to 2 Al and 1 Co; Cl to 1 Al and 2 Co"}, "top": {"eV_against_the_top_on_the_structures_mesh": 0.0, "parting_Co1–Cl26_Å": 2.93, "bonded": "Co to 2 Al and 1 Co; Cl to 1 Al and 1 Co"}, "after": {"eV_against_the_top_on_the_structures_mesh": -0.35, "parting_Co1–Cl26_Å": 4.68, "bonded": "Co to 2 Al and 1 Co; Cl to 1 Al and 2 Co"}}, "at_the_top": {"bonds_to_the_slab_Å": {"Co1–Co(s)": [2.34], "Co1–Al(s)": [2.4, 2.53], "Cl26–Co(s)": [2.31], "Cl26–Al(s)": [2.52]}, "own_bonds_Å": {"Co1–N6": 2.18, "C2–N6": 1.48, "N6–C7": 1.48, "N6–C11": 1.48, "C11–C14": 1.51, "Co1–N17": 2.16, "C14–N17": 1.48, "N17–C18": 1.48, "N17–C22": 1.48}, "bader_charge_e": -0.61, "bader_charges_e": {"Co1": -0.04, "C2": 0.29, "N6": -0.95, "C7": 0.29, "C11": 0.31, "C14": 0.31, "N17": -0.95, "C18": 0.28, "C22": 0.28}, "work_function_eV": {"clean": 5.01, "with_it": 3.62}, "d_band_centre_of_the_bonded_atoms_when_clean_eV": -0.72, "moment_of_the_cell_μB": 3.56, "largest_move_of_a_slab_atom_Å": 0.1, "wavenumbers_cm-1": "41i 50 61 65 79 97 102 107 129 173 192 205 209 213 226 245 274 292 302 306 367 396 436 440 456 474 581 760 785 920 936 982 991 1000 1026 1049 1075 1079 1104 1141 1165 1191 1217 1222 1264 1267 1334 1366 1382 1383 1408 1413 1418 1421 1423 1426 1436 1437 1441 1445 1451 1458 2874 2878 2883 2889 2896 2906 2943 2956 2976 2979 2999 3002 3015 3028 3030 3053", "structure_Å": "Co1 0.00 0.00 1.80; C2 -1.66 -2.14 3.25; H3 -2.51 -1.47 3.05; H4 -1.53 -2.79 2.37; H5 -1.88 -2.76 4.14; N6 -0.43 -1.34 3.45; C7 0.69 -2.29 3.69; H8 0.44 -2.96 4.53; H9 1.61 -1.74 3.90; H10 0.85 -2.89 2.78; C11 -0.61 -0.47 4.64; H12 -1.65 -0.11 4.65; H13 -0.46 -1.05 5.57; C14 0.35 0.70 4.59; H15 0.22 1.34 5.48; H16 1.39 0.34 4.58; N17 0.15 1.49 3.35; C18 1.23 2.50 3.27; H19 2.20 2.00 3.18; H20 1.07 3.14 2.39; H21 1.23 3.14 4.17; C22 -1.14 2.22 3.40; H23 -1.99 1.52 3.38; H24 -1.22 2.86 2.51; H25 -1.20 2.85 4.31; Cl26 2.90 -0.38 1.96; Al(s) 0.85 1.48 -0.06; Al(s) -1.51 -0.23 -0.05; Co(s) 0.84 -1.02 -0.13; Al(s) 3.24 -1.92 0.00; Co(s) 3.15 0.60 -0.13"}}, "notes": ["Whatever has over nine atoms other than H is in a wider cell than the rest. Each energy is taken against its own cell's clean slab."], "doubts": ["Some of these results are doubtful; see the notes after them."], "notes_on_the_results": {"doubts": ["Co(tmeda)Cl* has a moment, but r²SCAN+rVV10 would make the whole slab a magnet. So that method ran without spin, and its energy includes rev-vdW-DF2's change with spin, of -0.22 eV.", "Co(tmeda)* has a moment, but r²SCAN+rVV10 would make the whole slab a magnet. So that method ran without spin, and its energy includes rev-vdW-DF2's change with spin, of -0.63 eV.", "Co(tmeda)* has a moment in RPBE that differs from rev-vdW-DF2's by over 2 μB, so that energy may include the slab's own magnetism.", "The top has a moment, but r²SCAN+rVV10 would make the whole slab a magnet. So that method ran without spin, and its energy includes rev-vdW-DF2's change with spin, of -0.35 eV.", "The top has a moment in RPBE that differs from rev-vdW-DF2's by over 2 μB, so that energy may include the slab's own magnetism.", "The top had the program's warning on its electronic state: unconfirmed state."]}, "run_times": ["a search for a fragment's poses with the learned potential PET-MAD (138 atoms): 2,057 s on 16 vCPUs (Intel Xeon).", "a search for a step's saddles with the learned potential PET-MAD (138 atoms): 1,243 s on 16 vCPUs (AMD EPYC).", "rev-vdW-DF2 search for a saddle and its ends in our DFT code, with the learned potential PET-MAD choosing the steps, 2 runs (138 atoms): 1,437 to 5,840 s each on 16 vCPUs (AMD EPYC, Intel Xeon).", "rev-vdW-DF2 relaxation of a slab in our DFT code (112 atoms): 90 s on 16 vCPUs (AMD EPYC).", "rev-vdW-DF2 single point on a slab in our DFT code, with a search for lower electronic states, 4 runs (112 to 138 atoms): 39 to 4,053 s each on 16 vCPUs (AMD EPYC, Intel Xeon).", "r²SCAN+rVV10 single point on a slab in our DFT code, with a search for lower electronic states, 2 runs (112 to 138 atoms): 228 to 229 s each on 16 vCPUs (AMD EPYC).", "optB88-vdW single point on a slab in our DFT code, with a search for lower electronic states, 2 runs (112 to 138 atoms): 59 to 3,744 s each on 16 vCPUs (AMD EPYC, Intel Xeon).", "RPBE single point on a slab in our DFT code, with a search for lower electronic states, 2 runs (112 to 138 atoms): 37 to 709 s each on 16 vCPUs (AMD EPYC).", "searches for saddles and their ends with a learned potential, and not DFT (138 atoms): 28 s on one shared H100.", "rev-vdW-DF2 force constants of an adsorbate by finite differences in our DFT code, 5 runs (138 atoms): 1,302 to 4,953 s each on 16 vCPUs (AMD EPYC, Intel Xeon)."]}